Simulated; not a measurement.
{"formula": "C4H4Mn3O10P2", "space_group": "P-1", "property": "effective masses", "method": {"name": "r²SCAN+U+rVV10 without spin–orbit coupling or phonons, as the bare bands' conductivity masses, averaged over each edge's carriers at 300 K", "program": "The DFT code and BoltzTraP2 26.3.1"}, "notes": ["A carrier's mass is the harmonic mean over directions.", "The distance to the next band is the least at one k-point, among the states within 0.1 eV of the edge.", "A density-of-states mass is that of one band with both spins which would hold as many carriers.", "The moments are held in their order, which a real crystal may have lost at 300 K. Another order, even of nearly the same energy, can halve or double a heavy mass.", "Values are capped at 50 mₑ. A heavier mass is only rough, and the interpolation's noise can make it far too light.", "These masses can depend strongly on the U, and with the same U two codes differed by a quarter in one of our tests. Real carriers in such a crystal may hop as small polarons, which are left out.", "Coordinates of k are in the reciprocal axes of the conventional cell.", "The remaining notes are on the crystal's structure and ground state.", "In our tests on oxides of divalent Mn or Ni, the gap in r²SCAN with a U was mostly too narrow, by up to 1.8 eV.", "r²SCAN+U+rVV10 can choose the wrong magnetic order, or give one to a crystal that really has none."], "caution": "Some of these results are doubtful; see the notes after them.", "structure": {"cell": {"a": 6.399, "b": 8.325, "c": 9.975, "alpha": 106.95, "beta": 96.44, "gamma": 101.45}, "sites": [["Mn", "2i", 0.0979, 0.3225, 0.4499], ["Mn", "2i", 0.1941, 0.9425, 0.8783], ["Mn", "2i", 0.3901, 0.1179, 0.6168], ["H", "2i", 0.0335, 0.3175, 0.9278], ["H", "2i", 0.1015, 0.5825, 0.1803], ["H", "2i", 0.4371, 0.6349, 0.847], ["H", "2i", 0.4652, 0.5035, 0.292], ["C", "2i", 0.1053, 0.7015, 0.154], ["C", "2i", 0.2309, 0.2743, 0.1665], ["C", "2i", 0.3185, 0.7577, 0.108], ["C", "2i", 0.4609, 0.3695, 0.2336], ["P", "2i", 0.0742, 0.8584, 0.3153], ["P", "2i", 0.4237, 0.7183, 0.6363], ["O", "2i", 0.0157, 0.0134, 0.2825], ["O", "2i", 0.0806, 0.3167, 0.2332], ["O", "2i", 0.1117, 0.2296, 0.6252], ["O", "2i", 0.1831, 0.1551, 0.0492], ["O", "2i", 0.202, 0.5955, 0.5612], ["O", "2i", 0.2872, 0.907, 0.4211], ["O", "2i", 0.3257, 0.827, 0.0119], ["O", "2i", 0.3926, 0.897, 0.7164], ["O", "2i", 0.4199, 0.2775, 0.4685], ["O", "2i", 0.4862, 0.7335, 0.1714]], "relaxed_in": "r²SCAN+U+rVV10 (U = 1.7 eV on Mn)", "starting_structure": "a measured one from the Crystallography Open Database"}, "values": {"electron_mass_mₑ": 4.6, "electron_masses_by_direction_mₑ": {"at 16° from [1−10]": 3.4, "at 17° from [110]": 3.9, "at 19° from the normal to the ab plane": 9.7}, "electron_density_of_states_mass_mₑ": 2.6, "effective_density_of_conduction_states_at_300_K_per_cm3": 1.1e+20, "conduction_bottom_at": "zone-boundary point k = (0, 0, 0.5)", "distance_to_the_next_conduction_band_of_its_spin_eV": 0.01, "distance_to_the_conduction_bottom_of_the_other_spin_eV": 0.23, "hole_mass_mₑ": 14, "hole_masses_by_direction_mₑ": {"at 4° from a": 5.1, "at 8° from b": "over 50", "at 2° from the normal to the ab plane": "over 50"}, "hole_density_of_states_mass_mₑ": 8.4, "effective_density_of_valence_states_at_300_K_per_cm3": 6.1e+20, "valence_top_at": "zone-boundary point k = (0.5, 0, −0.5)", "distance_to_the_next_valence_band_of_its_spin_eV": 0.01, "distance_to_the_valence_top_of_the_other_spin_eV": 0.37}, "ground_state": {"method": "r²SCAN+U+rVV10", "program": "dft", "energy_above_hull_meV_per_atom": 130, "magnetic_order": "ferrimagnetic", "kind_of_order_is_decided_in_this_method": false}, "notes_on_the_results": {"notes": ["Holes, whose edge lies at the zone-boundary point k = (0.5, 0, −0.5): 5.07 mₑ at 4° from a, 62 at 8° from b and 250 at 2° from the normal to the ab plane, with a harmonic mean of 13.8. Their density-of-states mass, that of one band with both spins which would hold as many carriers as all their valleys do, is 8.42 mₑ. At the edge's own wavevector, the next band of its spin lies 0.05 eV lower. Among the states within 0.1 eV of the edge, that vertical distance falls to about 0.01 eV. The other spin's edge lies about 0.37 eV lower.", "The remaining notes are on the crystal's structure and ground state.", "The magnetic order is undecided, since the lowest states are too close to rank with confidence.", "The gap depends on the order: in r²SCAN+U+rVV10 and on the same k-points, another state, with opposed spins and no net moment, has a gap that is 0.18 eV wider."], "on_the_method": {"known_error": "We have no test on magnets or on bands as narrow as its electrons' and holes', whose masses depend strongly on the functional and the U, and whose real carriers often hop as small polarons."}}, "run_times": {"this_property": ["r²SCAN+U+rVV10 single point with band energies, 4 runs (46 atoms, 96 k-points, spin-polarised): from 68 s (bands at 71 k-points) to 3.1 min (bands at 320 k-points) on 16 vCPUs (AMD EPYC), summing to 8.9 min.", "BoltzTraP2, band interpolation and Boltzmann transport (46 atoms, 11 bands, 333 irreducible k-points): 4 s on 4 vCPUs (AMD EPYC).", "Together these used 2.4 vCPU-hours."]}}